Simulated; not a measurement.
{"formula": "Li4ZrF8", "space_group": "Pnma", "property": "spin–orbit splittings at the band edges", "method": {"name": "r²SCAN with spin–orbit coupling", "program": "dft", "known_error": "In our tests on 11 semiconductors with no atom heavier than tellurium, r²SCAN's split-off energies were typically 5% under the measured ones (in Carrier and Wei, arXiv:cond-mat/0403409), while its gaps are usually too narrow, and its spin splittings have had only one test against measurement (Sakano et al., arXiv:1205.3005)."}, "notes": ["The bands, and so the gap, were made self-consistent with spin–orbit coupling, with no atom moved.", "The crystal has an inversion, which with time reversal keeps every level twofold, so no band's spins are split.", "The remaining notes are on the crystal's structure and ground state.", "The gap of a halide in r²SCAN is typically 25 to 35% too narrow, by our tests."], "values": {"r²SCAN_gap_without_the_coupling_eV": 6.95, "r²SCAN_gap_with_the_coupling_eV": 6.94, "valence_top_at": "Γ", "conduction_bottom_at": "Γ", "valence_spin_splitting_meV": 0, "valence_spin_splitting_coefficient_α_eV_Å": 0, "conduction_spin_splitting_meV": 0, "conduction_spin_splitting_coefficient_α_eV_Å": 0}, "structure": {"cell": {"a": 9.507, "b": 9.574, "c": 5.63}, "sites": [["Li", "8d", 0.1031, 0.0805, 0.1293], ["Li", "8d", 0.13, 0.058, 0.619], ["Zr", "4c", 0.3647, 0.25, 0.8712], ["F", "4c", 0.2101, 0.25, 0.1224], ["F", "4c", 0.2106, 0.25, 0.6209], ["F", "8d", 0.0203, 0.616, 0.1451], ["F", "8d", 0.0224, 0.6204, 0.6041], ["F", "8d", 0.2361, 0.5359, 0.3738]], "relaxed_in": "r²SCAN", "starting_structure": "a measured one from the Crystallography Open Database"}, "ground_state": {"method": "r²SCAN", "program": "dft", "energy_above_hull_meV_per_atom": 0, "magnetic_order": "none"}, "notes_on_the_results": {"notes": ["Without the coupling, neither edge is a threefold level that lies clear of the other bands, so no split-off energy is given."]}, "run_times": {"this_property": ["r²SCAN+SOC single point with band energies (52 atoms, 16 k-points, with a search for the band edges over many further k-points): 35 s on 16 vCPUs (AMD EPYC)."]}}